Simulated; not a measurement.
{"formula": "Ag3SbF8", "space_group": "C222", "property": "band gap", "method": {"name": "HSE06, without phonons or spin–orbit coupling, but for the values that name the coupling", "program": "dft", "known_error": "In our tests on 80 compounds of Cu or Ag, HSE06 missed the measured gap by 0.35 eV on average, and was usually too narrow."}, "notes": ["The change that spin–orbit coupling makes to the gap is from HSE06 made self-consistent with it."], "caution": "The crystal's structure or ground state is in some doubt; see the notes after the results.", "structure": {"cell": {"a": 5.706, "b": 7.759, "c": 8.963}, "sites": [["Ag", "2a", 0, 0, 0], ["Ag", "4k", 0.25, 0.25, 0.8007], ["Sb", "2d", 0, 0, 0.5], ["F", "4g", 0, 0.2712, 0], ["F", "4h", 0, 0.2425, 0.5], ["F", "8l", 0.2308, -0.0045, 0.6535]], "relaxed_in": "r²SCAN+rVV10", "starting_structure": "a calculated one from the Alexandria database"}, "values": {"band_gap_eV": 2.96, "gap_type": "direct", "valence_top_at": "Γ", "conduction_bottom_at": "Γ", "least_direct_gap_eV": 2.96, "band_gap_with_spin_orbit_eV": 2.9, "gap_type_with_spin_orbit": "indirect, but nearly direct", "least_direct_gap_with_spin_orbit_eV": 2.91}, "ground_state": {"method": "r²SCAN+rVV10", "program": "dft", "energy_above_hull_meV_per_atom": 129, "band_gap_eV": 1.58, "band_gap_with_spin_orbit_eV": 1.53, "magnetic_order": "none"}, "notes_on_the_results": {"notes": ["The remaining notes are on the crystal's structure and ground state.", "The crystal's relaxation moved far from the starting structure.", "The crystal's strongest bonds, judged by their lengths, formed layers before its relaxation, and now form a three-dimensional network."]}, "run_times": {"this_property": ["HSE06 single point with band energies, 2 runs (12 atoms): 10 s (18 k-points, bands at 1 k-point) and 25 s (63 k-points, bands at 7 k-points) on 16 vCPUs (AMD EPYC).", "HSE06+SOC single point with band energies (12 atoms, 18 k-points, bands at 1 k-point): 53 s on 16 vCPUs (AMD EPYC).", "Together these used 23 vCPU-minutes."]}}